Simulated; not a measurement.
{"formula": "Ba2La4Sb3N2", "space_group": "I4/mmm", "property": "relaxed structure and formation energy", "method": {"name": "r²SCAN+rVV10", "program": "dft"}, "notes": ["A learned potential took the relaxation's first steps, and DFT finished it. No distortion of lower symmetry was looked for, except any that an order of spins or orbitals brings, so the crystal may be unstable against one.", "The values with spin–orbit coupling rest on a further run, with no atom moved. All the others leave it out.", "The hull is built from a list of measured and predicted phases of these elements, in the same method. Most of those were relaxed by a learned potential and then loosely by DFT, which in a few left the potential's cell as it was.", "The states at the Fermi level are averaged over about 0.1 eV.", "A label such as Sb1 counts that element's sites, in the structure's order.", "The formation energy is relative to bcc Ba, double hcp La, rhombohedral Sb and N₂ molecules.", "Our list of phases has no other structure of this formula, so none was compared."], "values": {"formation_energy_eV_per_atom": -1.421, "energy_above_hull_meV_per_atom": 59, "cohesive_energy_eV_per_atom": 5.0, "band_gap_eV": 0.0, "states_at_fermi_level_per_eV_per_atom": 0.28, "unenhanced_sommerfeld_coefficient_mJ_per_K2_per_mol_of_atoms": 0.65, "density_g_per_cm3": 5.96, "volume_Å3_per_atom": 31.0, "magnetic_order": "none", "formation_energy_with_spin_orbit_eV_per_atom": -1.423, "band_gap_with_spin_orbit_eV": 0.0, "states_at_fermi_level_with_spin_orbit_per_eV_per_atom": 0.28, "dimensions_of_bonding": 3, "is_polar": false, "nearest_neighbours_Å": {"La–N": 2.53, "Ba–N": 2.74, "La–Sb": 3.35}, "neighbours": {"Ba": "1 N at 2.74 Å, 5 Sb (4 at 3.61 and 1 at 3.69 Å) and 4 La at 3.98 Å", "La": "2 N at 2.53 Å (164° apart), 4 Sb (2 at 3.35 and 2 at 3.45 Å), 4 La at 3.54 Å and 2 Ba at 3.98 Å", "Sb1": "8 La at 3.35 Å [distorted cube]", "Sb2": "4 La at 3.45 Å and 5 Ba (4 at 3.61 and 1 at 3.69 Å)", "N": "4 La at 2.53 Å and 1 Ba at 2.74 Å [NLa₄Ba square pyramid]"}, "lowest_mixture_of_other_formulas": [{"formula": "La2SbN", "space_group": "P4/nmm", "share_of_atoms": 0.618, "formation_energy_eV_per_atom": -1.608, "structure_is_by_analogy": true}, {"formula": "Ba5Sb3", "space_group": "P6_3/mcm", "share_of_atoms": 0.291, "formation_energy_eV_per_atom": -1.262, "structure_is_from": "the Materials Project"}, {"formula": "La4N3", "space_group": "R-3m", "share_of_atoms": 0.064, "formation_energy_eV_per_atom": -1.388, "structure_is_from": "OQMD"}, {"formula": "La2Sb", "space_group": "I4/mmm", "share_of_atoms": 0.027, "formation_energy_eV_per_atom": -1.091, "structure_is_from": "the Materials Project"}], "energy_above_that_mixture_meV_per_atom": 59}, "structure": {"cell": {"a": 5.003, "c": 27.24}, "sites": [["Ba", "4e", 0, 0, 0.3045], ["La", "8g", 0, 0.5, 0.0818], ["Sb", "2a", 0, 0, 0], ["Sb", "4e", 0, 0, 0.1689], ["N", "4e", 0, 0, 0.405]], "relaxed_in": "r²SCAN+rVV10", "before_relaxation": {"source": "a calculated one from the Alexandria database", "space_group": "I4/mmm", "cell": {"a": 5.028, "c": 27.526}, "sites": [["Ba", "4e", 0, 0, 0.3048], ["La", "8g", 0, 0.5, 0.0815], ["Sb", "2a", 0, 0, 0], ["Sb", "4e", 0, 0, 0.1682], ["N", "4e", 0, 0, 0.406]]}}, "notes_on_the_results": {"notes": ["No lower state came from starting with parallel spins."], "on_the_method": {"known_error": "On compounds with a large volume per atom in our tests, it missed measured formation enthalpies by 0.06 eV per atom and volumes by 1.7% on average. Its competing phases and elements may have used any of our builds. Put on one zero, their energies agreed within 0.13 meV per atom in nine of ten, but about one magnetic run in fifty ended in another state."}}, "run_times": {"relaxation_and_ground_state": ["The learned potential PET-MAD, first guess at the structure, which DFT may not use (11 atoms): 13 s on 4 vCPUs (AMD EPYC).", "r²SCAN+rVV10 single point, 5 runs (11 atoms): from 11 s (100 k-points, light settings) to 21 s (100 k-points, spin-polarised, light settings) on 4 vCPUs (AMD EPYC), summing to 85 s.", "r²SCAN+rVV10 relaxation (11 atoms, 128 k-points, 6 steps): 13 s on 16 vCPUs (AMD EPYC).", "r²SCAN+rVV10 single point with band energies (11 atoms, 128 k-points, bands at 91 k-points): 17 s on 16 vCPUs (AMD EPYC).", "r²SCAN+rVV10 single point with density of states (11 atoms, 64 k-points, 512-point k-mesh for the density of states): 11 s on 16 vCPUs (AMD EPYC).", "r²SCAN+rVV10+SOC single point with density of states (11 atoms, 64 k-points, 512-point k-mesh for the density of states): 25 s on 16 vCPUs (Intel Xeon).", "Together these used 24 vCPU-minutes."]}}